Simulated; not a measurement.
{"formula": "Pd2Pt3Al3", "space_group": "Immm", "property": "relaxed structure and formation energy", "method": {"name": "r²SCAN", "program": "our DFT code", "known_error": "On alloys and other crystals with few anions or none in our tests, it missed measured formation enthalpies by 0.05 eV per atom and volumes by 1.5% on average. Its competing phases and elements may have used any of our builds. Put on one zero, their energies agreed within 0.13 meV per atom in nine of ten, but about one magnetic run in fifty ended in another state."}, "notes": ["A learned potential took the relaxation's first steps, and DFT finished it. No distortion of lower symmetry was looked for, except any that an order of spins or orbitals brings, so the crystal may be unstable against one.", "The values with spin–orbit coupling rest on a further run, with no atom moved. All the others leave it out. In our tests on six compounds, our DFT code and VASP differed by 0.01 eV per atom on average in the coupling's effect on the formation energy.", "The hull is built from a list of measured and predicted phases of these elements, in the same method. Most of those were relaxed by a learned potential and then loosely by DFT, which in a few left the potential's cell as it was.", "In our tests the cohesive energies of 22 transition metals missed by 0.4 eV per atom on average, and a compound carries its elements' errors in proportion.", "The states at the Fermi level are averaged over about 0.1 eV.", "A label such as Pt1 counts that element's sites, in the structure's order.", "The formation energy is relative to fcc Pd (ferromagnetic in r²SCAN, unlike the real metal; the moments lower that metal by about 10 meV per Pd atom), fcc Pt and fcc Al.", "Our list of phases has no other structure of this formula, so none was compared."], "values": {"formation_energy_eV_per_atom": -0.872, "energy_above_hull_meV_per_atom": 80, "cohesive_energy_eV_per_atom": 5.37, "band_gap_eV": 0.0, "states_at_fermi_level_per_eV_per_atom": 0.33, "unenhanced_sommerfeld_coefficient_mJ_per_K2_per_mol_of_atoms": 0.77, "density_g_per_cm3": 12.58, "volume_Å3_per_atom": 14.5, "magnetic_order": "none", "formation_energy_with_spin_orbit_eV_per_atom": -0.846, "band_gap_with_spin_orbit_eV": 0.0, "states_at_fermi_level_with_spin_orbit_per_eV_per_atom": 0.34, "dimensions_of_bonding": 3, "is_polar": false, "nearest_neighbours_Å": {"Pd–Al": 2.46, "Pt–Al": 2.55}, "neighbours": {"Pd": "4 Al (2 at 2.46 and 2 at 3.01 Å), 4 Pd at 2.70 Å and 4 Pt (2 at 2.91 and 2 at 2.92 Å)", "Pt1": "8 Al (4 at 2.68 and 4 at 2.73 Å) and 4 Pt at 2.85 Å [distorted cuboctahedron]", "Pt2": "6 Al (2 at 2.55 and 4 at 2.69 Å), 2 Pt at 2.85 Å and 4 Pd (2 at 2.91 and 2 at 2.92 Å)", "Al1": "8 Pt (4 at 2.55 and 4 at 2.68 Å) and 4 Al at 3.01 Å", "Al2": "4 Pd (2 at 2.46 and 2 at 3.01 Å), 6 Pt (4 at 2.69 and 2 at 2.73 Å) and 2 Al at 3.01 Å"}, "lowest_mixture_of_other_formulas": [{"formula": "PdPtAl", "space_group": "Pnma", "share_of_atoms": 0.75, "formation_energy_eV_per_atom": -0.899, "structure_is_from": "our own calculations"}, {"formula": "PtAl", "space_group": "P2_13", "share_of_atoms": 0.25, "formation_energy_eV_per_atom": -1.11, "structure_is_from": "the Materials Project"}], "energy_above_that_mixture_meV_per_atom": 80}, "structure": {"cell": {"a": 3.338, "b": 4.189, "c": 16.593}, "sites": [["Pd", "4i", 0, 0, 0.2395], ["Pt", "2a", 0, 0, 0], ["Pt", "4j", 0.5, 0, 0.3835], ["Al", "2c", 0.5, 0.5, 0], ["Al", "4j", 0.5, 0, 0.1304]], "relaxed_in": "r²SCAN", "before_relaxation": {"source": "a calculated one from the Alexandria database", "space_group": "Immm", "cell": {"a": 3.368, "b": 4.213, "c": 16.754}, "sites": [["Pd", "4i", 0, 0, 0.2401], ["Pt", "2a", 0, 0, 0], ["Pt", "4j", 0.5, 0, 0.3839], ["Al", "2c", 0.5, 0.5, 0], ["Al", "4j", 0.5, 0, 0.1311]]}}, "notes_on_the_results": {"notes": ["No lower state came from starting with parallel spins."]}, "run_times": {"relaxation_and_ground_state": ["The learned potential PET-MAD, first guess at the structure, which DFT may not use (8 atoms): 15 s on 4 vCPUs (AMD EPYC).", "Our DFT code, r²SCAN single point, 5 runs (8 atoms): from 7 s (80 k-points, spin-polarised) to 21 s (972 k-points) on 4 vCPUs (AMD EPYC), summing to 67 s.", "Our DFT code, r²SCAN relaxation (8 atoms, 384 k-points, 8 steps): 11 s on 16 vCPUs (AMD EPYC).", "Our DFT code, r²SCAN single point with band energies (8 atoms, 400 k-points, bands at 335 k-points): 11 s on 16 vCPUs (AMD EPYC).", "Our DFT code, r²SCAN single point with density of states (8 atoms, 200 k-points, 1,600-point k-mesh for the density of states): 10 s on 16 vCPUs (AMD EPYC).", "Our DFT code, r²SCAN+SOC single point with density of states (8 atoms, 200 k-points, 1,600-point k-mesh for the density of states): 26 s on 16 vCPUs (AMD EPYC).", "Together these used 21 vCPU-minutes."]}}